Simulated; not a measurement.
{"formula": "ErBi2O4Br", "space_group": "P4/mmm", "property": "band gap", "method": {"name": "HSE06, without phonons or spin–orbit coupling, but for the values that name the coupling", "program": "our DFT code", "known_error": "In our tests on 56 compounds of Tl, Pb or Bi, HSE06 without spin–orbit coupling missed the measured gap by 0.5 eV on average, and was usually too wide."}, "notes": ["Real 4f levels can lie within the gap, and absorb light below it.", "In our tests on 16 gaps under 4 eV, HSE06 with the coupling was 0.2 eV narrower than measured on average, and it can be 1 eV narrower in an ionic crystal.", "The remaining notes are on the crystal's structure and ground state.", "Er is calculated as trivalent, with its 4f electrons held in the core, so their moment and levels are left out. Its PAW file is pslibrary's, regenerated with an added f projector that was set by agreement with VASP.", "The ground state's values with spin–orbit coupling are our DFT code's without it, plus the changes that VASP finds in r²SCAN, since our DFT code can't add it with our PAW files that hold 4f electrons in the core."], "caution": "The crystal's structure or ground state is in some doubt; see the notes after the results.", "values": {"band_gap_eV": 2.35, "gap_type": "indirect", "valence_top_at": "R", "conduction_bottom_at": "Γ", "least_direct_gap_eV": 2.85, "least_direct_gap_at": "Γ", "band_gap_with_spin_orbit_eV": 2.17, "least_direct_gap_with_spin_orbit_eV": 2.68}, "structure": {"cell": {"a": 3.858, "c": 9.241}, "sites": [["Er", "1a", 0, 0, 0], ["Bi", "2h", 0.5, 0.5, 0.2666], ["O", "4i", 0, 0.5, 0.1464], ["Br", "1b", 0, 0, 0.5]], "relaxed_in": "r²SCAN", "starting_structure": "a measured one from the Crystallography Open Database"}, "ground_state": {"method": "r²SCAN", "program": "our DFT code", "energy_above_hull_meV_per_atom": 0, "band_gap_eV": 1.86, "band_gap_with_spin_orbit_eV": 1.67, "magnetic_order_without_4f_moments": "none"}, "notes_on_the_results": {"notes": ["The gap with spin–orbit coupling is HSE06's, less the 0.18 eV that the coupling takes from the gap in VASP's r²SCAN on this structure. That is only an estimate, and may be too wide, since VASP's band edges weren't searched for. The least direct gap with it is estimated in the same way. The coupling can't be added in our DFT code, since our PAW files with 4f electrons in the core are only scalar-relativistic.", "The remaining notes are on the crystal's structure and ground state.", "The ground state's band edges weren't searched for again with spin–orbit coupling, so its gap with that may be too wide."]}, "run_times": {"this_property": ["Our DFT code, HSE06 single point with band energies (8 atoms, 72 k-points, bands at 3 k-points): 30 s on 16 vCPUs (AMD EPYC)."]}}